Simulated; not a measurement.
{"formula": "Ra2PtPuO6", "space_group": "Fm-3m", "property": "orbital make-up of the electronic states", "method": {"name": "r²SCAN+U (U = 1 eV on Pu), with Löwdin's projections of the states", "program": "dft", "known_error": "We haven't tested it with a U on an f shell, and without a U another choice of orbitals often changes a share by 10 to 60% of itself, and typically moves a centre by 0.1 eV, or by 0.3 for an early metal's d and 0.7 for a metal's p."}, "notes": ["The DFT code projects the states on free atoms' orbitals, made orthogonal by Löwdin's method, and our own script averages over energy, so counts and shares are approximate.", "A shell's centre is the mean energy of the middle 80% of its filled states, over all its element's atoms, and its marks are the means around their 10% and 90% points. Its count includes its share of the bonds, so a formally empty shell has one too.", "What a shell has below the lowest energy that is counted, as in the 2s bands of N, O and F, is left out, so its count can be short.", "Energies are from the valence-band top, and states are counted down to −12 eV. A shell may have gaps between its marks, so its centre is a mean and needn't be a level. Weight in a distant band can pull a mark far out, and the centre too.", "The U lowers the filled states of the shell that it acts on and raises the empty ones, so these figures depend on its size.", "In reality the 5f states of Pu are much changed by spin–orbit coupling and by correlation, which are left out, so their figures are only a rough guide.", "The shares of the highest filled and the lowest empty state are means over any states that are degenerate with them. Those within 0.3 eV can differ, since a flatter band nearby can outweigh that state.", "The rest of the states lies in shells that aren't named, such as most elements' outer s, or in no orbital, as between the atoms. Most metals' empty p shells aren't projected on, so their neighbours' counts and shares take in part of that weight.", "The empty d shell of Ra is projected on for the shares, and not for the counts.", "The d shells of Ra and Pu are wide enough to take in part of the neighbours' states, so their weight in the filled states can be too high.", "These states are calculated without spin–orbit coupling, which would split Pt 5d.", "The remaining notes are on the crystal's structure and ground state.", "Nearly all the compounds of Ra from which the hull is built are copies of like elements' compounds, so a missing competing phase is likelier than usual.", "r²SCAN+U can choose the wrong magnetic order, or give one to a crystal that really has none."], "caution": "The crystal's structure or ground state is in some doubt; see the notes after the results.", "structure": {"cell": {"a": 8.503}, "sites": [["Ra", "8c", 0.25, 0.25, 0.25], ["Pt", "4a", 0, 0, 0], ["Pu", "4b", 0.5, 0.5, 0.5], ["O", "24e", 0.2397, 0, 0]], "relaxed_in": "r²SCAN+U (U = 1 eV on Pu)", "starting_structure": "a guess, made by putting other elements into another crystal's structure, with its cell estimated from like compounds, by learned potentials and a fit to DFT's volumes"}, "values": {"filled_shells": {"Pt 5d": {"electrons_per_atom": 7.6, "centre_eV": -3.78, "lower_mark_eV": -6.1, "upper_mark_eV": -0.5}, "Pu 6d": {"electrons_per_atom": 1.7, "centre_eV": -4.03, "lower_mark_eV": -9.2, "upper_mark_eV": -1.6}, "Pu 5f": {"electrons_per_atom": 4.8, "centre_eV": -1.75, "lower_mark_eV": -3.7, "upper_mark_eV": -0.4}, "O 2p": {"electrons_per_atom": 5.0, "centre_eV": -2.95, "lower_mark_eV": -5.6, "upper_mark_eV": -1.0}}, "shares_within_0.3_eV_of_the_valence_band_top_percent": {"O 2p": 47, "Pt 5d": 28, "Pu 5f": 19, "Ra 6d": 3, "the rest": 3}, "shares_within_0.3_eV_of_the_conduction_band_bottom_percent": {"Pu 5f": 78, "Pt 5d": 9, "O 2p": 8, "the rest": 4}, "shares_of_the_highest_filled_state_percent": {"O 2p": 47, "Pt 5d": 27, "Pu 5f": 19, "Ra 6d": 3, "the rest": 3}, "shares_of_the_lowest_empty_state_percent": {"Pu 5f": 83, "Pt 5d": 7, "O 2p": 6, "the rest": 3}, "other_spins_edge_below_the_valence_band_top_eV": 0.28, "other_spins_edge_above_the_conduction_band_bottom_eV": 0.9, "top_and_bottom_have_opposite_spins": false}, "ground_state": {"method": "r²SCAN+U", "program": "dft", "energy_above_hull_meV_per_atom": 0, "magnetic_order": "ferromagnetic", "kind_of_order_is_decided_in_this_method": false}, "notes_on_the_results": {"notes": ["The remaining notes are on the crystal's structure and ground state.", "The ground state's moments on plutonium are the spins alone, without the orbital moments that spin–orbit coupling brings. The real moments on plutonium, and their order, may be quite different, or they may vanish.", "The magnetic order is undecided, since the lowest states are too close to rank with confidence.", "The gap depends on the order: in r²SCAN+U and on the same k-points, another state, with opposed spins and no net moment, has a gap that is 0.07 eV wider.", "An order of the f orbitals shifts atoms by up to 0.02 Å, which is averaged out in the structure that is given.", "The electrons with a U may settle in several states, and this is the lowest that a search found in this cell."]}, "run_times": {"this_property": ["r²SCAN+U single point with density of states, 2 runs (10 atoms, 5×5×5 k-mesh, 12×12×12 k-mesh for the density of states, spin-polarised): 38 s each on 16 vCPUs (Intel Xeon).", "Of these, the runs added for the analysis of the shells (methods run: r²SCAN+U) used 10 vCPU-minutes.", "Of these, the runs added for the analysis of the band edges (methods run: r²SCAN+U) used 10 vCPU-minutes.", "A calculation may also rest on runs that weren't added for it."]}}